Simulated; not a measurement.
{"formula": "Fe2CoPt3", "space_group": "Cmmm", "property": "magnetic moments under pressure", "method": {"name": "r²SCAN, from cells of slightly less and more volume with the shape and atoms relaxed, at 0 K", "program": "dft", "known_error": "In our tests of r²SCAN on three strongly magnetic metals, the net moment's fall with pressure was within 12% of the measured one in two of them, but three times too small in YFe₂, and in 29 crystals whose d ln m/d ln V was 1 or more, another meta-GGA found no magnetic order in half, and typically differed by a factor of two in the rest."}, "notes": ["The values leave out spin–orbit coupling.", "The remaining notes are on the crystal's structure and ground state.", "r²SCAN puts the magnetic metals Cr, Fe and Co too low in energy beside many of their compounds, so one that has been made can seem unstable, most of all where that element is among its competing phases.", "r²SCAN can give a metal moments that are too large, or that the real one lacks, and can choose the wrong order."], "values": {"log_moment_slope_with_log_volume": 0.34, "hydrostatic_bulk_modulus_GPa": 219}, "structure": {"cell": {"a": 3.827, "b": 11.554, "c": 7.458}, "sites": [["Fe", "2a", 0, 0, 0], ["Fe", "2d", 0, 0, 0.5], ["Fe", "4i", 0, 0.3337, 0], ["Co", "4j", 0, 0.331, 0.5], ["Pt", "4l", 0, 0.5, 0.2517], ["Pt", "8n", 0, 0.1668, 0.252]], "relaxed_in": "r²SCAN", "starting_structure": "a calculated one from the Alexandria database"}, "ground_state": {"method": "r²SCAN", "program": "dft", "energy_above_hull_meV_per_atom": 24, "magnetic_order": "ferromagnetic"}, "notes_on_the_results": {"notes": ["With 2% less and more volume (steps of 0.02 in ln V), and the shape and atoms relaxed, in the same magnetic order, the pressure changes by +4.61 and −4.17 GPa, which is a bulk modulus of 219 GPa. Each 1% of volume changes a by 0.30%, b by 0.36% and c by 0.34%.", "The integral of the spin density's size, which is 1.75 μB per atom, changes by −0.70% when squeezed and by +0.64% when stretched, so d ln m/d ln V is 0.34. The net moment changes by −0.058 and +0.052 μB per formula unit."]}, "run_times": {"this_property": ["r²SCAN relaxation in a fixed cell, 8 runs (12 atoms, 540 k-points, spin-polarised): from 42 s to 1.8 min (both of those: 3 steps) on 16 vCPUs (Intel Xeon), summing to 9.6 min."]}}